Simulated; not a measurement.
{"formula": "C16H12N2O", "space_group": "P-1", "property": "relaxed structure and formation energy", "method": {"name": "r²SCAN+rVV10", "program": "dft", "known_error": "On molecular and organic crystals with hydrogen in our tests, none with a Hubbard U, it put 14 formation energies 0.1 eV per atom below their measured enthalpies, and made volumes 5% too small, on average. Its competing phases and elements may have used any of our builds. Put on one zero, their energies agreed within 0.13 meV per atom in nine of ten, but about one magnetic run in fifty ended in another state."}, "notes": ["The hull is built from a list of measured and predicted phases of these elements, in the same method. Most of those were relaxed by a learned potential and then loosely by DFT, which in a few left the potential's cell as it was.", "The formation energy leaves out zero-point energy, which matters with so much hydrogen.", "The cohesive energy is relative to free atoms, and not to free molecules.", "An organic compound can lie far above the hull and still keep, since its bonds change only over high barriers.", "The groups are judged by their atoms' distances, and leave out bonds to metals.", "A label such as C1 counts that element's sites, in the structure's order.", "The formation energy is relative to graphite, H₂ molecules, O₂ molecules and N₂ molecules.", "Our list of phases has no other structure of this formula, so none was compared.", "In a crystal of molecules, the gap in r²SCAN+rVV10 was typically 35 to 45% narrower than by G₀W₀ in our tests."], "structure": {"cell": {"a": 3.912, "b": 11.227, "c": 13.583, "alpha": 85.51, "beta": 88.33, "gamma": 84.05}, "sites": [["C", "2i", 0.0105, 0.2849, 0.3494], ["C", "2i", 0.0262, 0.7262, 0.4738], ["C", "2i", 0.0476, 0.7855, 0.0179], ["C", "2i", 0.0547, 0.2973, 0.1649], ["C", "2i", 0.0686, 0.3337, 0.4384], ["C", "2i", 0.1081, 0.6255, 0.9084], ["C", "2i", 0.1201, 0.1389, 0.0554], ["C", "2i", 0.148, 0.8211, 0.646], ["C", "2i", 0.1591, 0.6674, 0.9998], ["C", "2i", 0.1744, 0.1798, 0.1471], ["C", "2i", 0.2235, 0.4503, 0.2577], ["C", "2i", 0.2312, 0.8737, 0.5544], ["C", "2i", 0.3336, 0.548, 0.2549], ["C", "2i", 0.374, 0.1191, 0.7528], ["C", "2i", 0.4391, 0.6589, 0.2503], ["C", "2i", 0.4702, 0.2404, 0.754], ["H", "2i", 0.02, 0.3096, 0.596], ["H", "2i", 0.0925, 0.8171, 0.0893], ["H", "2i", 0.1096, 0.122, 0.7272], ["H", "2i", 0.1913, 0.4157, 0.4391], ["H", "2i", 0.1943, 0.5337, 0.8933], ["H", "2i", 0.2133, 0.0472, 0.0413], ["H", "2i", 0.2058, 0.8642, 0.7109], ["H", "2i", 0.2886, 0.6081, 0.0568], ["H", "2i", 0.3025, 0.1204, 0.2044], ["H", "2i", 0.3212, 0.9065, 0.3644], ["H", "2i", 0.3512, 0.9567, 0.5512], ["H", "2i", 0.3732, 0.0773, 0.8287], ["O", "2i", 0.397, 0.9555, 0.3043], ["N", "2i", 0.108, 0.3427, 0.2591], ["N", "2i", 0.1729, 0.8292, 0.4687]], "relaxed_in": "r²SCAN+rVV10", "before_relaxation": {"source": "a measured one from the Crystallography Open Database", "space_group": "P-1", "cell": {"a": 4.021, "b": 11.316, "c": 13.781, "alpha": 85.07, "beta": 88.52, "gamma": 84.33}, "sites": [["C", "2i", 0.0017, 0.2847, 0.3479], ["C", "2i", 0.0357, 0.7261, 0.4783], ["C", "2i", 0.0475, 0.7839, 0.0156], ["C", "2i", 0.0489, 0.2969, 0.1647], ["C", "2i", 0.0593, 0.3328, 0.4351], ["C", "2i", 0.1158, 0.627, 0.9072], ["C", "2i", 0.1181, 0.1411, 0.0567], ["C", "2i", 0.156, 0.8199, 0.6473], ["C", "2i", 0.1625, 0.6678, 0.9975], ["C", "2i", 0.1698, 0.1813, 0.147], ["C", "2i", 0.2183, 0.4496, 0.2567], ["C", "2i", 0.2401, 0.8716, 0.5568], ["C", "2i", 0.3239, 0.5452, 0.2546], ["C", "2i", 0.3765, 0.1232, 0.7507], ["C", "2i", 0.4325, 0.6571, 0.2513], ["C", "2i", 0.477, 0.2442, 0.7518], ["H", "2i", 0.0061, 0.3074, 0.5805], ["H", "2i", 0.082, 0.812, 0.0772], ["H", "2i", 0.1527, 0.1276, 0.7215], ["H", "2i", 0.1622, 0.4049, 0.4349], ["H", "2i", 0.1955, 0.5479, 0.8946], ["H", "2i", 0.1966, 0.0618, 0.0442], ["H", "2i", 0.2044, 0.8548, 0.705], ["H", "2i", 0.2735, 0.6162, 0.0471], ["H", "2i", 0.2862, 0.1304, 0.196], ["H", "2i", 0.328, 0.905, 0.364], ["H", "2i", 0.3456, 0.9433, 0.5545], ["H", "2i", 0.3587, 0.0876, 0.8186], ["O", "2i", 0.3956, 0.9519, 0.3024], ["N", "2i", 0.1019, 0.3416, 0.258], ["N", "2i", 0.184, 0.8282, 0.4719]]}}, "values": {"formation_energy_eV_per_atom": 0.092, "energy_above_hull_meV_per_atom": 333, "cohesive_energy_eV_per_atom": 5.19, "band_gap_eV": 2.96, "gap_is_direct": false, "least_direct_gap_eV": 3.05, "density_g_per_cm3": 1.39, "volume_Å3_per_atom": 9.54, "magnetic_order": "none", "covalent_groups_of_non_metals_per_formula_unit": {"C16H12N2O": 1}, "dimensions_of_bonding": 0, "is_polar": false, "nearest_neighbours_Å": {"H–O": 1.0, "C–H": 1.08, "C–C": 1.22, "C–N": 1.33}, "neighbours": {"C1 and C4": "2 C at 1.39 to 1.40 Å and 1 N at 1.40 to 1.44 Å", "C2 and C12": "1 H at 1.08 to 1.09 Å, 1 N at 1.34 Å and 1 C at 1.38 Å (N–C–C 124°)", "C3, C5, C6, C7, C8, C9 and C10": "1 H at 1.08 to 1.09 Å and 2 C at 1.38 to 1.40 Å (C–C–C 118 to 121°)", "C11": "1 C at 1.22 Å and 1 N at 1.33 Å (C–C–N 179°)", "C13 and C15": "2 C at 1.22 to 1.35 Å (177 to 179° apart)", "C14": "2 H at 1.10 Å (106° apart), 1 O at 1.42 Å and 1 C at 1.45 Å (O–C–C 113°)", "C16": "2 C at 1.22 and 1.45 Å (176° apart)", "H1, H2, H3, H4, H5, H6, H7, H8, H9, H11 and H12": "1 C at 1.08 to 1.10 Å", "H10": "1 O at 1.00 Å, facing 1 N at 1.72 Å (O–H···N 177°)", "O": "1 H at 1.00 Å and 1 C at 1.42 Å", "N1": "3 C (1 at 1.33, 1 at 1.40 and 1 at 1.44 Å)", "N2": "2 C at 1.34 Å (117° apart)"}, "lowest_mixture_of_other_formulas": [{"formula": "C", "share_of_atoms": 0.484}, {"formula": "NH3·H2O", "space_group": "Pbca", "share_of_atoms": 0.226, "formation_energy_eV_per_atom": -0.675}, {"formula": "CH4", "space_group": "I-43m", "share_of_atoms": 0.161, "formation_energy_eV_per_atom": -0.258, "structure_is_from": "the Materials Project"}, {"formula": "NH3", "space_group": "P2_13", "share_of_atoms": 0.129, "formation_energy_eV_per_atom": -0.365, "structure_is_from": "the Materials Project"}], "energy_above_that_mixture_meV_per_atom": 333}, "measured": ["Measured at 93 K: a = 4.021 Å, b = 11.316 Å, c = 13.781 Å, α = 85.07°, β = 88.52° and γ = 84.33° (Umezono and Okuno, IUCrData, 2018; COD 1549125). The relaxed volume is 4.9% smaller. In the measured cell, the relaxed fractional coordinates put every atom but H within 0.08 Å of its measured place, and every H within 0.23 Å. A measured place of H is often rough, above all where it was found with X-rays, which hardly see H and put it too near the atom that it is bonded to."], "notes_on_the_results": {"notes": ["DFT reaches this structure both by itself and after a learned potential has taken the relaxation's first steps. No distortion of lower symmetry was looked for, except any that an order of spins or orbitals brings, so the crystal may be unstable against one.", "The strongest bonds, judged by their lengths, form separate C₁₆H₁₂ON₂ groups, and the shortest contact between those is H–N at 1.72 Å. Between atoms other than H it is O–N at 2.72 Å.", "No moments survive from a start with parallel spins.", "The band gap is indirect, from the zone-boundary point k = (0.5, 0.5, 0.5) to the zone-boundary point k = (0, 0.5, 0). The least direct gap lies at a point near k = (0.02, 0.52, 0.25). Here k is in the reciprocal axes of the conventional cell."]}, "run_times": {"relaxation_and_ground_state": ["The learned potential PET-MAD, first guess at the structure, which DFT may not use (62 atoms): 44 s on 4 vCPUs (AMD EPYC).", "r²SCAN+rVV10 single point, 2 runs (62 atoms, 16 k-points, spin-polarised): 14 to 28 s each on 16 vCPUs (Intel Xeon).", "r²SCAN+rVV10 relaxation, 4 runs (62 atoms): from 21 s (16 k-points, 2 steps) to 50 s (80 k-points, 2 steps) on 16 vCPUs (Intel Xeon), summing to 2.3 min.", "r²SCAN+rVV10 single point with band energies, 3 runs (62 atoms, 16 k-points): from 27 s (bands at 15 k-points) to 43 s (bands at 61 k-points) on 16 vCPUs (Intel Xeon), summing to 1.9 min.", "Together these used 81 vCPU-minutes."]}}